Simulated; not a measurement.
{"formula": "Sr3Al2P4", "space_group": "C2/c", "property": "self-trapping of a carrier as a small polaron", "of": {"carrier": "electron"}, "method": {"name": "r²SCAN supercell at one k-point, searched from several distortions in PBEsol, with the carrier's self-interaction avoided by taking its energy from an orbital of the distorted, neutral cell and its forces from a run with a twentieth of it", "program": "VASP 6.6.1, with our DFT code for the permittivities", "known_error": "In 34 cases in oxides and halides, of which only three were free holes, it agreed with measurement on whether a carrier traps itself."}, "notes": ["A starting distortion around a single atom was calculated for Sr and Al, and for no other element.", "Only a few of the crystal's bonds and sites were distorted, so a trap elsewhere isn't ruled out.", "The remaining notes are on the crystal's structure and ground state.", "The gap in r²SCAN is typically 20 to 30% too narrow, by our tests."], "caution": "The crystal's structure or ground state is in some doubt; see the notes after the results.", "values": {"trapping_energy_eV": 0.0}, "structure": {"cell": {"a": 13.199, "b": 10.184, "c": 6.682, "beta": 91.21}, "sites": [["Sr", "4e", 0, 0.0983, 0.25], ["Sr", "8f", 0.1226, 0.3692, 0.5427], ["Al", "8f", 0.2051, 0.1231, 0.9197], ["P", "8f", 0.1186, 0.3225, 0.0237], ["P", "8f", 0.1608, 0.0789, 0.5789]], "relaxed_in": "r²SCAN", "starting_structure": "a calculated one from the Materials Project"}, "ground_state": {"method": "r²SCAN", "program": "our DFT code", "energy_above_hull_meV_per_atom": 0, "magnetic_order": "none"}, "notes_on_the_results": {"notes": ["The supercell has 54 atoms, and its images lie 10.2 Å apart. In that cell, at one mean-value k-point, away from Γ, VASP relaxed four starting distortions with PBEsol, in which none bound the electron, and then the likeliest of them with r²SCAN. In r²SCAN, at that k-point, the undistorted cell's lowest empty orbital is 76% on Sr, 14% on P and 10% on Al, counting only what lies within spheres about the atoms, which would miss much of it if it is s-like.", "No self-trapped electron was found. From the likeliest starting structure it spread too far to count as localised in both functionals, even when the forces that it exerts on the atoms were artificially increased. So the trapping energy is given as 0. A large polaron, wider than the cell, isn't ruled out.", "The remaining notes are on the crystal's structure and ground state.", "Learned potentials relaxed some other structures of this formula and put them higher, and DFT didn't calculate them, so one may still be lower."]}, "run_times": {"this_property": ["Our DFT code, r²SCAN single point (18 atoms, 24 k-points): 9 s on 4 vCPUs (AMD EPYC).", "Our DFT code, r²SCAN DFPT Γ-point phonons, permittivity and Born charges with their ground state (18 atoms, 32 k-points, further k-points of its own for the field's response): 81 s on 16 vCPUs (AMD EPYC)."]}}